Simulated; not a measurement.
{"title": "On bare amorphous HfO₂, one Hf atom takes 1 CH₃COO", "sort": "removal by an acid", "process": "A model of a step in thermal atomic layer etching. Materials and reagents are varied systematically, so this pair needn't be a known or workable etch.", "surface": "bare amorphous HfO₂. The reacting atom is one of the top Hf atoms, chosen for its low coordination. It starts with 5 O as neighbours.", "notation": "Each energy is that of its equation's right side less the left, so it's negative where energy is released. What isn't in square brackets is a gas.", "series": [{"series": "On oxides, a metal atom takes 1 CH₃COO", "what_changes": "the surface", "here": "bare amorphous HfO₂"}, {"series": "On bare amorphous HfO₂, one Hf atom takes 1 of an anionic ligand", "what_changes": "the ligand", "here": "CH₃COO"}, {"series": "On bare amorphous HfO₂, one Hf atom takes one CH₃COO after another", "what_changes": "their number", "here": 1}], "method": {"slab": "The slab was cut from a glass that the learned potential PET-MAD-S 1.6 quenched from the melt, and that r²SCAN+rVV10 relaxed to zero stress. Its lower part is held, and carries three split water molecules. That potential placed the water, and annealed the slab, and r²SCAN+rVV10 then chose among several forms. For this record DFT relaxed all but the 49 held atoms of the slab's 93 (Hf₂₈H₆O₅₉), in a periodic cell of 11.05 by 10.82 Å at 92° (1.19 nm²) that is 30 Å high.", "dft": "Plane-wave PAW DFT in our DFT code, with a cutoff of 570 eV (around which the plane waves fade out), the Γ point alone, Gaussian smearing of 0.02 eV and a dipole correction. Each gas is one molecule in a box, at the same cutoff. Structures were converged on r²SCAN+rVV10's own forces, to 0.03 eV/Å unless a doubt says otherwise, by our optimiser, in which a learned potential only chooses the next point. Each energy is then a single point with a search for lower electronic states, magnetic ones included. The values in HSE06-D3(BJ), rev-vdW-DF2, RPBE and ωB97M-V are such single points on r²SCAN+rVV10's structures, and not those methods' own minima or saddles. RPBE has no dispersion term, so can put a state that dispersion binds, as it does a large adsorbed molecule, far too high.", "search": "Each changed surface was searched with the potential PET-MAD-S 1.6, learned from r²SCAN without spin, with D3(BJ) added, in 528 relaxations from random starts, short hot dynamics, ligands placed anew, hops of anions and hops of protons. Only forms in which every ligand is whole and bonded to the reacting atom, and no other metal atom has moved by over 1.6 Å, were counted. Those counts include a deeper search, from new starts and with more moves of anions, for the surface with 1 CH₃COO on its Hf atom and 1 H on its O atoms. Molecules' shapes and spins were searched with the learned potential OrbMol-v2. DFT relaxed the lowest one or few of each, and its own lowest is given. A lower form may exist."}, "known_errors": ["This sort missed our check against whether acetylacetone etches oxide powders continuously, a little or not at all, which tests only an order. Over 9 cases, the energy of an atom's whole removal from one flat face in r²SCAN+rVV10 put 7 of 20 like pairs (35%) in the measured order, where the mark was 75% and chance gives 50%. So these energies alone don't tell which oxides an acid etches. No other acid was tested. Split afterwards, 4 of 6 pairs of one valence were right, but only 3 of the other 14. The likely reason is that these energies lack the entropy of the gas that is used up, and so favour a metal that takes more ligands.", "A search with twice the effort and another seed led DFT to a form of one of the changed surfaces over 0.1 eV lower in 11 of 46 repeated cases (by up to 1.33 eV). Those repeats were made without any deeper search. On halides, slabs with 1.5 to 2.1 times the atoms changed 12 cases' energies by 0.076 eV on average (2.1% of their mean size), and by at most 0.22. VASP, on the same structures and where it found the same total moments, changed 26 cases' energies by 0.035 eV on average (1.3% of their mean size), and by at most 0.18. A finer k-mesh changed 24 cases' energies by 0.007 eV on average (0.2% of their mean size), and by at most 0.08.", "With two or more ligands on the atom, one search alone can miss a far lower form. ", "Molecules and crystals passed our check of the changes between like cases, against measured or tabulated enthalpies, which include the vibrations that these energies lack. r²SCAN+rVV10's mean errors, with their shares of the enthalpies' mean size, were 0.17 eV (5%) for 19 sublimations of halides, 0.10 eV (9%) for 13 gaseous dimers and adducts, 0.31 eV (33%) for 9 gas reactions that each exchange two to four F for Cl (half of it from InF₃ alone) and 0.33 eV (35%) for 4 reactions that form gaseous acetylacetonates. In the first two groups its values mostly lie above the enthalpies. On r²SCAN+rVV10's structures the four shares were 4, 8, 50 and 52% in HSE06-D3(BJ); 11, 10, 39 and 46% in rev-vdW-DF2; 43, 42, 41 and 53% in RPBE; 4, 5, 35 and 24% in ωB97M-V.", "Energies are electronic ones, extrapolated to no smearing, with no zero-point, thermal or entropy terms and no spin–orbit coupling. They hold for this slab and coverage, and the slab's size wasn't varied for this case.", "These are differences between minima. No barrier was calculated, nor any decomposition of the ligands, and each gas is the one written molecule, though some would condense or form larger ones."], "doubts": ["This is one patch of 1.2 nm² of one glass, whose sites differ from each other and from other patches'."], "values": [{"quantity": "energy to take up the last ligand from its acid", "definition": "[the starting surface] + CH₃COOH → [the surface with 1 CH₃COO on its Hf atom and 1 H on its O atoms]", "eV": {"r²SCAN+rVV10": -2.93, "HSE06-D3(BJ)": -2.85, "rev-vdW-DF2": -2.55, "RPBE": -1.34, "ωB97M-V": -3.08}, "agreement": "The 4 methods with dispersion agree on the sign, and span 0.53 eV, or 18% of r²SCAN+rVV10's value. RPBE, without dispersion, has the same sign as r²SCAN+rVV10."}], "states": {"about": "All of these are r²SCAN+rVV10's, unless a key names another method. An atom's number is its place in the cell, and a bonded neighbour is any atom within about 1.3 times the sum of the covalent radii. A slab's gap and edges are those of the whole thin slab at its k-points, surface states and underside included, so they aren't the material's own. The dipole is the whole cell's, and is positive where its positive end is on top. Numbers differ from state to state. Positions are those of the reacting atom, its ligands and their bonded neighbours, or of the atoms around a vacancy, with the vacuum along +z.", "each": [{"state": "the starting surface", "formula": "Hf₂₈H₆O₅₉", "bonded_neighbours_Å": {"Hf84": "O68 2.01, O83 2.01, O54 2.02, O81 2.06, O78 2.22"}, "bonds_that_tie_it_to_the_surface_Å": {"Hf84": [2.01, 2.01, 2.02, 2.06, 2.22]}, "bader_charges_e": {"Hf84": 2.67}, "gap_eV": {"r²SCAN+rVV10": 4.29, "HSE06-D3(BJ)": 5.35}, "band_edges_from_the_vacuum_eV": {"r²SCAN+rVV10": {"highest_filled": -7.09, "lowest_empty": -2.8}, "HSE06-D3(BJ)": {"highest_filled": -7.79, "lowest_empty": -2.43}}, "dipole_e_Å": -0.37, "positions_Å": "O54 0.50 6.81 13.90; O68 3.05 8.14 14.26; O78 0.85 4.96 15.83; O81 3.36 5.31 15.56; O83 0.99 8.44 15.93; Hf84 1.97 6.80 15.29"}, {"state": "the surface with 1 CH₃COO on its Hf atom and 1 H on its O atoms", "formula": "Hf₂₈C₂H₁₀O₆₁", "other_starts_relaxed_by_dft_lie_higher_by_eV": [0.02, 0.04, 0.05], "bonded_neighbours_Å": {"Hf84": "O68 2.00, O83 2.10, O81 2.10, O94 2.13, O78 2.21, O54 2.21", "H101": "O82 0.96"}, "bonds_that_tie_it_to_the_surface_Å": {"Hf84": [2.0, 2.1, 2.1, 2.21, 2.21]}, "ligands'_bonds_to_metal_atoms_Å": ["CH₃COO: O94–Hf84 2.13, O97–Hf71 2.26"], "rise_from_its_starting_place_Å": 0.15, "bader_charges_e": {"Hf84": 2.74, "O94": -1.29, "O97": -1.29, "sum over the ligands": -0.75}, "gap_eV": {"r²SCAN+rVV10": 4.4, "HSE06-D3(BJ)": 5.5}, "band_edges_from_the_vacuum_eV": {"r²SCAN+rVV10": {"highest_filled": -6.35, "lowest_empty": -1.95}, "HSE06-D3(BJ)": {"highest_filled": -7.04, "lowest_empty": -1.54}}, "dipole_e_Å": 0.11, "positions_Å": "O54 0.44 6.87 13.96; O68 2.99 8.11 14.19; Hf71 7.41 6.58 15.31; O78 0.89 5.01 15.85; O81 3.36 5.15 15.40; O82 3.13 10.54 16.72; O83 1.02 8.58 15.89; Hf84 2.09 6.83 15.44; O94 3.55 7.48 16.85; C95 4.79 7.73 16.92; C96 5.36 8.03 18.27; O97 5.57 7.75 15.93; H98 6.05 7.22 18.53; H99 5.92 8.96 18.22; H100 4.57 8.09 19.03; H101 2.59 10.41 17.50"}, {"state": "CH₃COOH", "formula": "C₂H₄O₂", "bonded_neighbours_Å": {"H1": "O2 0.97"}, "bader_charges_e": {"H1": 0.59, "O5": -1.23}}]}, "run_times": ["r²SCAN+rVV10 relaxation in our DFT code, with the learned potential PET-MAD choosing the steps, 5 runs (93 to 101 atoms): 36 to 200 s each on 16 vCPUs (AMD EPYC, Intel Xeon).", "r²SCAN+rVV10 single point in our DFT code, with a search for lower electronic states, 5 runs (93 to 101 atoms): 109 to 270 s each on 16 vCPUs (AMD EPYC, Intel Xeon).", "search for low forms with the learned potential PET-MAD and D3(BJ), 4 runs (96 to 101 atoms): 1,892 to 2,325 s each on 16 vCPUs (AMD EPYC, Intel Xeon).", "search for low forms with the learned potential PET-MAD and D3(BJ) (93 atoms): 1,671 s on 32 vCPUs (AMD EPYC).", "rev-vdW-DF2 single point in our DFT code, with a search for lower electronic states, 2 runs (93 to 101 atoms): 45 to 193 s each on 16 vCPUs (AMD EPYC, Intel Xeon).", "RPBE single point in our DFT code, with a search for lower electronic states, 2 runs (93 to 101 atoms): 38 to 49 s each on 16 vCPUs (AMD EPYC).", "HSE06-D3(BJ) single point in our DFT code, with a search for lower electronic states (93 atoms): 17 s on one H200.", "ωB97M-V single point in our DFT code, with a search for lower electronic states (93 atoms): 49 s on one H200.", "HSE06-D3(BJ) single point in our DFT code, with a search for lower electronic states (101 atoms): 635 s on 16 vCPUs (AMD EPYC).", "ωB97M-V single point in our DFT code, with a search for lower electronic states (101 atoms): 1,970 s on 16 vCPUs (AMD EPYC).", "search for a molecule's low forms with the learned potential OrbMol-v2 (8 atoms): 14 s on 8 vCPUs (Intel Xeon).", "r²SCAN+rVV10 relaxation of a molecule in our DFT code, with the learned potential OrbMol-v2 choosing the steps (8 atoms): 18 s on 16 vCPUs (AMD EPYC).", "r²SCAN+rVV10 single point of a molecule in our DFT code, with a search for lower electronic states (8 atoms): 40 s on 8 vCPUs (AMD EPYC).", "rev-vdW-DF2 single point of a molecule in our DFT code, with a search for lower electronic states (8 atoms): 25 s on 8 vCPUs (AMD EPYC).", "RPBE single point of a molecule in our DFT code, with a search for lower electronic states (8 atoms): 12 s on 8 vCPUs (AMD EPYC).", "HSE06-D3(BJ) single point of a molecule in our DFT code, with a search for lower electronic states (8 atoms): 28 s on 8 vCPUs (AMD EPYC).", "ωB97M-V single point of a molecule in our DFT code, with a search for lower electronic states (8 atoms): 117 s on 8 vCPUs (AMD EPYC)."]}